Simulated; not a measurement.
{"formula": "Rb3CuCd2Cl9", "space_group": "C2/m", "property": "magnetic ground state among collinear orders", "method": {"name": "r²SCAN+U+rVV10 (U = 3 eV on Cu)", "program": "dft", "known_error": "It can choose the wrong order, or give one to a crystal that really has none, and on three antiferromagnets of divalent Cu in our tests, r²SCAN with a U made the strongest coupling 1.3 to 1.9 times the measured one. Its competing phases and elements may have used any of our builds. Put on one zero, their energies agreed within 0.13 meV per atom in nine of ten, but about one magnetic run in fifty ended in another state."}, "notes": ["The moments are spins alone, and a site's is that within a sphere whose radius is about 0.4 of its atom's shortest bond.", "A label such as Cl4 counts that element's sites, in the structure's order.", "In our tests on five chlorides and bromides, the gap in r²SCAN with a U was up to 1.5 eV too narrow.", "With a U, an order of the d orbitals can distort a crystal far more than it really does."], "caution": "Some of these results are doubtful; see the notes after them.", "values": {"magnetic_order": "antiferromagnetic", "kind_of_order_is_decided_in_this_method": true, "net_moment_μB_per_formula_unit": 0.0, "site_moments_μB": {"Cu": [0.58, -0.58], "Cl4": [0.06, -0.06]}, "list_of_orders": [{"order": "the ground state's order (spins opposed in all of the Cu–Cu pairs at 7.08 Å, half at 7.25 Å and all at 8.78 Å)", "energy_meV_per_magnetic_atom": -9.0}, {"order": "spins opposed in all of the Cu–Cu pairs at 7.08 Å, half at 7.25 Å and none at 8.78 Å", "energy_meV_per_magnetic_atom": -8.8}, {"order": "spins opposed in none of the Cu–Cu pairs at 7.08 Å, none at 7.25 Å and all at 8.78 Å", "energy_meV_per_magnetic_atom": -3.0}, {"order": "spins opposed in none of the Cu–Cu pairs at 7.08 Å, all at 7.25 Å and all at 8.78 Å", "energy_meV_per_magnetic_atom": -0.8}, {"order": "parallel spins", "energy_meV_per_magnetic_atom": 0}]}, "structure": {"cell": {"a": 12.649, "b": 7.077, "c": 8.775, "beta": 91.4}, "sites": [["Rb", "2a", 0, 0, 0], ["Rb", "4i", 0.3295, 0, 0.677], ["Cu", "2c", 0, 0, 0.5], ["Cd", "4i", 0.338, 0, 0.1785], ["Cl", "2b", 0, 0.5, 0], ["Cl", "4e", 0.25, 0.25, 0], ["Cl", "4i", 0.1884, 0, 0.3593], ["Cl", "8j", 0.0592, 0.2317, 0.6686]], "relaxed_in": "r²SCAN+U+rVV10 (U = 3 eV on Cu)", "starting_structure": "a calculated one from the Alexandria database"}, "ground_state": {"method": "r²SCAN+U+rVV10", "program": "dft", "energy_above_hull_meV_per_atom": 28}, "notes_on_the_results": {"notes": ["By their coarse meshes of k-points, the list's energies can be several meV off.", "The crystal's relaxation began in space group P-3m1 with 15 atoms in the primitive cell, and didn't keep that symmetry.", "Spins are opposed in all of the Cu–Cu pairs at 7.08 Å and in half at 7.25 Å. The spins form alternating (−1 1 1) layers, 5.1 Å apart. With its spins parallel, the net moment is 1.00 μB per formula unit, which counts the spin outside the spheres too.", "This is the lowest state found from seven collinear starts. The list's distances and energies, per Cu, are from rougher runs with fewer k-points, on the structure relaxed from parallel spins. With the full k-points, and relaxed only where that promised a gain, this state lies 9.1 meV per Cu below parallel spins. Relaxing this order promised next to no gain, so its structure is the one to which the parallel start relaxed. The list leaves out further states, from +1.0 up.", "The electrons with a U may settle in several states, and this is the lowest that a search found in this cell. The orbitals with a U have less symmetry than the starting structure, and the atoms were free to follow. A run that starts from free atoms' orbitals, with high parallel spins, ends instead in a metal. That lies 5 meV per atom above the lowest state that a search of the orbitals finds, with both on a starting guess that a learned potential had relaxed and DFT hadn't."]}}